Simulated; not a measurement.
{"formula": "Sc4Ru3Au", "space_group": "P4/mmm", "property": "relaxed structure and formation energy", "method": {"name": "r²SCAN", "program": "dft", "known_error": "On alloys and other crystals with few anions or none in our tests, it missed measured formation enthalpies by 0.05 eV per atom and volumes by 1.5% on average. Its competing phases and elements may have used any of our builds. Put on one zero, their energies agreed within 0.13 meV per atom in nine of ten, but about one magnetic run in fifty ended in another state."}, "notes": ["A learned potential took the relaxation's first steps, and DFT finished it. No distortion of lower symmetry was looked for, except any that an order of spins or orbitals brings, so the crystal may be unstable against one.", "The values with spin–orbit coupling rest on a further run, with no atom moved. All the others leave it out.", "The hull is built from a list of measured and predicted phases of these elements, in the same method. Most of those were relaxed by a learned potential and then loosely by DFT, which in a few left the potential's cell as it was.", "In our tests the cohesive energies of 22 transition metals missed by 0.4 eV per atom on average, and a compound carries its elements' errors in proportion.", "The states at the Fermi level are averaged over about 0.1 eV.", "A label such as Ru1 counts that element's sites, in the structure's order.", "The formation energy is relative to hcp Sc (ferromagnetic in r²SCAN, unlike the real metal; the moments lower that metal by about 40 meV per Sc atom), hcp Ru and fcc Au.", "Our list of phases has no other structure of this formula, so none was compared."], "structure": {"cell": {"a": 4.557, "c": 6.512}, "sites": [["Sc", "4i", 0, 0.5, 0.2387], ["Ru", "1a", 0, 0, 0], ["Ru", "1b", 0, 0, 0.5], ["Ru", "1c", 0.5, 0.5, 0], ["Au", "1d", 0.5, 0.5, 0.5]], "relaxed_in": "r²SCAN", "before_relaxation": {"source": "a calculated one from the Alexandria database", "space_group": "P4/mmm", "cell": {"a": 4.567, "c": 6.595}, "sites": [["Sc", "4i", 0, 0.5, 0.2375], ["Ru", "1a", 0, 0, 0], ["Ru", "1b", 0, 0, 0.5], ["Ru", "1c", 0.5, 0.5, 0], ["Au", "1d", 0.5, 0.5, 0.5]]}}, "values": {"formation_energy_eV_per_atom": -0.693, "energy_above_hull_meV_per_atom": 14, "cohesive_energy_eV_per_atom": 5.5, "band_gap_eV": 0.0, "states_at_fermi_level_per_eV_per_atom": 0.41, "unenhanced_sommerfeld_coefficient_mJ_per_K2_per_mol_of_atoms": 0.98, "density_g_per_cm3": 8.35, "volume_Å3_per_atom": 16.91, "magnetic_order": "none", "formation_energy_with_spin_orbit_eV_per_atom": -0.702, "band_gap_with_spin_orbit_eV": 0.0, "states_at_fermi_level_with_spin_orbit_per_eV_per_atom": 0.42, "dimensions_of_bonding": 3, "is_polar": false, "nearest_neighbours_Å": {"Sc–Ru": 2.76, "Sc–Au": 2.84}, "neighbours": {"Sc": "6 Ru (4 at 2.76 and 2 at 2.84 Å), 2 Au at 2.84 Å and 6 Sc (1 at 3.11, 4 at 3.22 and 1 at 3.40 Å)", "Ru1": "8 Sc at 2.76 Å and 6 Ru (4 at 3.22 and 2 at 3.26 Å)", "Ru2": "8 Sc at 2.84 Å, 4 Au at 3.22 Å and 2 Ru at 3.26 Å", "Ru3": "8 Sc at 2.76 Å, 4 Ru at 3.22 Å and 2 Au at 3.26 Å", "Au": "8 Sc at 2.84 Å and 6 Ru (4 at 3.22 and 2 at 3.26 Å)"}, "lowest_mixture_of_other_formulas": [{"formula": "Sc6Ru5Au", "space_group": "Immm", "share_of_atoms": 0.5, "formation_energy_eV_per_atom": -0.665, "structure_is_from": "Alexandria"}, {"formula": "Sc3Ru2Au", "space_group": "P4/mmm", "share_of_atoms": 0.5, "formation_energy_eV_per_atom": -0.749, "structure_is_from": "OQMD"}], "energy_above_that_mixture_meV_per_atom": 14}, "notes_on_the_results": {"notes": ["No lower state came from starting with parallel or opposed spins."]}, "run_times": {"relaxation_and_ground_state": ["The learned potential PET-MAD, first guess at the structure, which DFT may not use (8 atoms): 13 s on 4 vCPUs (AMD EPYC).", "r²SCAN single point, 9 runs: from 7 s (8 atoms, 256 k-points, light settings) to 31 s (16 atoms, 128 k-points, spin-polarised, light settings) on 4 vCPUs (AMD EPYC), summing to 2.5 min.", "r²SCAN single point (16 atoms, 128 k-points, spin-polarised, light settings): 11 s on 16 vCPUs (AMD EPYC).", "r²SCAN relaxation (8 atoms, 256 k-points, 5 steps): 17 s on 4 vCPUs (AMD EPYC).", "r²SCAN single point with band energies (8 atoms, 360 k-points, bands at 157 k-points): 14 s on 4 vCPUs (AMD EPYC).", "r²SCAN single point with density of states (8 atoms, 245 k-points, 1,960-point k-mesh for the density of states): 14 s on 4 vCPUs (AMD EPYC).", "r²SCAN+SOC single point with density of states (8 atoms, 245 k-points, 1,960-point k-mesh for the density of states): 21 s on 16 vCPUs (AMD EPYC).", "Together these used 22 vCPU-minutes."]}}